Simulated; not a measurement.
{"formula": "Ba2LuAuO6", "space_group": "Fm-3m", "property": "refractive index and optical absorption", "method": {"name": "r²SCAN by independent particles, moved to HSE06's gap, without excitons, local fields, phonons or spin–orbit coupling", "program": "dft", "known_error": "In our tests on 54 crystals with direct gaps over 1.2 eV, it missed the refractive index measured below the gap by 3% on average, while Abbe numbers were about a quarter too high, and absorption near the edge was often only half the measured."}, "notes": ["If p, d or f levels of Au form a band edge, spin–orbit coupling mixes them, which can brighten a weak or forbidden transition, though not one that parity forbids.", "r²SCAN puts lutetium's filled 4f level too high, so it may form the valence top here or mix into it, where a real crystal's doesn't.", "If this gap lies between the filled and the empty d levels of Au, excitations within that shell can absorb light far below it.", "The onsets share the error of HSE06's gap. In our one test on a compound with trivalent Cu, Ag or Au, the mixed-valent AgO, HSE06's gap was a few tenths of an eV narrower than the measured one, though it often overstates other metals' gaps between d levels.", "The remaining notes are on the crystal's structure and ground state.", "In our tests on compounds of Rh, Ir, Pd, Pt or Au with oxygen or a halogen, the gap in r²SCAN was typically 30 to 50% narrower than HSE06's, which may itself be too wide."], "structure": {"cell": {"a": 8.321}, "sites": [["Ba", "8c", 0.25, 0.25, 0.25], ["Lu", "4a", 0, 0, 0], ["Au", "4b", 0.5, 0.5, 0.5], ["O", "24e", 0.2595, 0, 0]], "relaxed_in": "r²SCAN", "starting_structure": "a calculated one from the Alexandria database"}, "values": {"refractive_index_at_long_wavelengths": 2.33, "electronic_permittivity": 5.42, "refractive_index_at_589_nm": 2.47, "abbe_number": 11, "onset_of_direct_absorption_at_1_per_μm_eV": 3.29, "onset_above_band_gap_eV": 0.16, "onset_of_direct_absorption_at_10_per_μm_eV": 3.41, "direct_absorption_at_589_nm_per_μm": 0, "efficiency_of_an_ideal_solar_cell_0.5_μm_thick_by_direct_absorption_percent": 2.4}, "ground_state": {"method": "r²SCAN", "program": "dft", "energy_above_hull_meV_per_atom": 0, "magnetic_order": "none"}, "notes_on_the_results": {"notes": ["Every transition is moved up by 1.23 eV, which makes the least direct gap 3.13 eV, as in HSE06. That is also its band gap.", "The transition across r²SCAN's least direct gap, at X, is forbidden or nearly so: its Kane energy 2|p|²/m is under 0.01 eV. The first transition at that point whose mean Kane energy is 1 eV or more lies 0.55 eV higher.", "Up to 10 eV, the mean ε₂, smoothed by 0.1 eV, has peaks of 8.8 at 3.9 eV, 5.7 at 4.8 eV, 6.9 at 6.3 eV and 5.9 at 9.0 eV.", "Sunlight (AM1.5G) offers 1.3 mA/cm² above the band gap of 3.13 eV, of which a film 500 nm thick on a mirror, with no reflection at its front, absorbs 0.9. With only the radiative loss of a perfect absorber with that gap, a film's efficiency would be 2.4%.", "In hindsight, the test on AgO probably shows no error of HSE06's."]}, "run_times": {"this_property": ["HSE06 single point with band energies (10 atoms, 4×4×4 k-mesh, bands at 1 k-point): 13 s on 16 vCPUs (Intel Xeon).", "r²SCAN single point with independent-particle optics (10 atoms, 5×5×5 k-mesh, 97 bands, k·p interpolation between the k-points): 30 s on 4 vCPUs (Intel Xeon).", "r²SCAN single point with independent-particle optics (10 atoms, 5×5×5 k-mesh, 1 k-point for the optics, 30 empty bands): 9 s on 4 vCPUs (Intel Xeon).", "Together these used 6.1 vCPU-minutes."]}}